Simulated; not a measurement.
{"formula": "LiPrSn", "space_group": "P6_3mc", "property": "electric field gradients and quadrupole couplings", "method": {"name": "r²SCAN", "program": "our DFT code", "known_error": "In our tests on 74 crystals, 83 quadrupole couplings of various elements lay typically 10% from the measured ones, and within 25% four times in five, though small ones can be far off."}, "notes": ["The gradients are for atoms at rest. Vzz is the tensor's principal value of largest size. A coupling is the size of eQVzz/h, for the isotope's tabulated quadrupole moment Q (Stone, IAEA, INDC(NDS)-0833, 2021). A site's number counts its element's sites in the structure's order.", "Spin–orbit coupling is left out, which can move the gradients at and beside Sn. In our tests it moved some heavy elements' by next to nothing, and Bi's in Bi₂Se₃ by over half.", "In our tests on five metals of lanthanides with 4f in the core, each relaxed in both codes, our DFT code's and VASP's gradients at atoms other than the lanthanide and Pt differed by up to a quarter, and small ones and their asymmetries by more.", "Any hyperfine field from the 4f moments of Pr is left out.", "The remaining notes are on the crystal's structure and ground state.", "Pr is calculated as trivalent, with its 4f electrons held in the core, so their moment and levels are left out. Its PAW file is pslibrary's, regenerated with an added f projector that was set by agreement with VASP.", "The ground state's values with spin–orbit coupling are our DFT code's without it, plus the changes that VASP finds in r²SCAN, since our DFT code can't add it with our PAW files that hold 4f electrons in the core."], "caution": "Some of these results are doubtful; see the notes after them.", "values": {"sites": {"Li1": {"Vzz_1e21_V_per_m2": 0.1, "asymmetry": 0.0, "Vzz_axis": "along c", "isotope": "7Li", "quadrupole_coupling_size_MHz": 0.097, "highest_NQR_line_MHz": 0.048}, "Li2": {"Vzz_1e21_V_per_m2": 0.15, "asymmetry": 0.01, "Vzz_axis": "at 82° to its shortest bond (to Sn)", "isotope": "7Li", "quadrupole_coupling_size_MHz": 0.141, "highest_NQR_line_MHz": 0.071}, "Pr1": {"Vzz_1e21_V_per_m2": null}, "Pr2": {"Vzz_1e21_V_per_m2": null}, "Sn1": {"Vzz_1e21_V_per_m2": 3.89, "asymmetry": 0.0}, "Sn2": {"Vzz_1e21_V_per_m2": 5.65, "asymmetry": 0.1}}}, "structure": {"cell": {"a": 9.56, "c": 7.826}, "sites": [["Li", "2b", "1/3", "2/3", 0], ["Li", "6c", 0.1667, 0.8333, 0.3947], ["Pr", "2a", 0, 0, 0.1788], ["Pr", "6c", 0.4898, 0.5102, 0.6837], ["Sn", "2b", "1/3", "2/3", 0.4157], ["Sn", "6c", 0.1667, 0.8333, 0.9476]], "relaxed_in": "r²SCAN", "starting_structure": "a calculated one from the Materials Project"}, "ground_state": {"method": "r²SCAN", "program": "our DFT code", "energy_above_hull_meV_per_atom": 0, "magnetic_order_without_4f_moments": "none"}, "notes_on_the_results": {"notes": ["In 10²¹ V/m², Vzz comes out as −5.83 (asymmetry 0.00) at Pr1 and −6.07 (asymmetry 0.04) at Pr2. That isn't given as a value, since the 4f electrons are frozen as a round shell, which leaves out their own gradient.", "At Sn1 and Sn2, a coarser mesh of k-points may change the gradient by up to a quarter, or by 0.04 × 10²¹ V/m² where it is small.", "The remaining notes are on the crystal's structure and ground state.", "Only estimates put some other structures of this formula higher, so one may still be lower. They rest partly on a stored DFT result in VASP's r²SCAN, shifted by a fit to the scale of our DFT code's r²SCAN, and partly on a structure that a learned potential relaxed, and DFT didn't.", "The ground state's bands, in r²SCAN, touch or overlap only slightly, and that functional can close a real gap."]}, "run_times": {"this_property": ["Our DFT code, r²SCAN single point with electric field gradients, 2 runs (24 atoms): 22 s (189 k-points) and 34 s (392 k-points) on 16 vCPUs (AMD EPYC)."]}}